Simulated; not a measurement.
{"formula": "La3YGe2C", "space_group": "Immm", "property": "band gap", "method": {"name": "HSE06, without phonons or spin–orbit coupling", "program": "dft", "known_error": "In our tests HSE06 closed several narrow gaps, of up to 0.3 eV, and an optical one of 0.75 eV. A zero can also be false where the real crystal has a lower symmetry."}, "structure": {"cell": {"a": 4.816, "b": 4.958, "c": 16.133}, "sites": [["La", "2a", 0, 0, 0], ["La", "4j", 0.5, 0, 0.3303], ["Y", "2c", 0.5, 0.5, 0], ["Ge", "4j", 0.5, 0, 0.1349], ["C", "2d", 0.5, 0, 0.5]], "relaxed_in": "r²SCAN", "starting_structure": "a calculated one from the Alexandria database"}, "values": {"band_gap_eV": 0.0}, "ground_state": {"method": "r²SCAN", "program": "dft", "energy_above_hull_meV_per_atom": 74, "band_gap_eV": 0.0, "magnetic_order": "none"}, "notes_on_the_results": {"notes": ["The valence and conduction bands overlap, by at least 0.35 eV."]}, "run_times": {"this_property": ["HSE06 single point with band energies (7 atoms, 72 k-points, bands at 8 k-points): 23 s on 16 vCPUs (AMD EPYC)."]}}